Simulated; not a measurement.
{"formula": "GdTaO4", "space_group": "I4_1/a", "property": "band gap", "method": {"name": "HSE06, without phonons or spin–orbit coupling, but for the values that name the coupling", "program": "our DFT code"}, "notes": ["That is with the moments along c, and is only an estimate, since a magnet's band edges may be other states in the two methods.", "Coordinates of k are in the reciprocal axes of the conventional cell.", "The remaining notes are on the crystal's structure and ground state.", "r²SCAN can choose the wrong magnetic order, or give one to a crystal that really has none."], "values": {"band_gap_eV": 6.18, "gap_type": "indirect", "valence_top_at": "zone-boundary point k = (0, 0, 1)", "conduction_bottom_at": "zone-boundary point k = (0.5, 0.5, 0)", "least_direct_gap_eV": 6.39, "least_direct_gap_at": "zone-boundary point k = (0, 0, 1)", "band_gap_with_spin_orbit_eV": 6.11}, "structure": {"origin_choice": 2, "cell": {"a": 5.25, "c": 11.115}, "sites": [["Gd", "4a", 0, 0.25, 0.125], ["Ta", "4b", 0, 0.25, 0.625], ["O", "16f", 0.175, 0.0033, 0.7146]], "relaxed_in": "r²SCAN", "starting_structure": "a guess, made by putting other elements into another crystal's structure, and relaxing or resizing it with learned potentials"}, "ground_state": {"method": "r²SCAN", "program": "our DFT code", "energy_above_hull_meV_per_atom": 16, "band_gap_eV": 4.89, "band_gap_with_spin_orbit_eV": 4.82, "magnetic_order": "antiferromagnetic"}, "repeats": [{"of": "relaxation and ground state", "report": ["VASP relaxed GdTaO₄ again in r²SCAN, from our DFT code's structure but with its own starting spins, with VASP's own PAW files and energies of the elements. Our DFT code's values are in brackets.", "It has space group I4_1/a, with a = 5.253 Å (5.250 Å), c = 11.116 Å (11.115 Å), and no atom shifted by more than 0.003 Å within the cell.", "Formation energy: −3.501 eV per atom (−3.496).", "Volume: 12.78 Å³ per atom (12.77).", "Gap in HSE06: 6.13 eV (6.18).", "Gap in r²SCAN: 4.77 eV (4.89).", "Net moment: 0.00 μB per formula unit (0.00).", "Largest site moment: 6.89 μB (6.89).", "Magnetism: antiferromagnetic, with no net moment. Spins are opposed in all of the Gd–Gd pairs at 3.82 Å and in none at 5.25 Å. The spins form alternating (001) layers, 2.8 Å apart. The moments within atomic spheres, whose radii are about 0.4 of each atom's shortest bond and so grow with it, are Gd ±6.89 μB.", "This is the lowest state found from six collinear starts. On the structure relaxed from parallel spins, rougher runs with fewer k-points give the states these energies in meV per Gd, by the share of Gd–Gd pairs that are opposed: half at 3.82 Å and none at 5.25 Å, −1.6; this order (all at 3.82 Å and none at 5.25 Å), −0.8; 3/4 at 3.82 Å and half at 5.25 Å, −0.2; parallel, 0. With the full k-points, and relaxed only where that promised a gain, this state lies 0.8 meV per Gd below parallel spins. This order promised next to none, so its structure is the one to which the parallel start relaxed. The order that is lowest in the list ends 0.2 meV per Gd above this one. The list leaves out further states, from +0.2 up.", "For the gap, VASP ran HSE06 on a coarse k-mesh. Its gap is corrected by the change in our DFT code's from that mesh to the ground state's, which is under 0.01 eV."], "run_times": {"this_calculation": ["The learned potential PET-OMat, finite-difference Hessian to precondition DFT's relaxation (12 atoms): 10 s on 4 vCPUs (AMD EPYC).", "Our DFT code, HSE06 single point with band energies (12 atoms, 16 k-points, bands at 2 k-points, spin-polarised): 15 s on 16 vCPUs (AMD EPYC)."]}}], "notes_on_the_results": {"notes": ["The gap with spin–orbit coupling is HSE06's, less the 0.07 eV that the coupling takes from the gap in r²SCAN on this structure.", "The remaining notes are on the crystal's structure and ground state.", "The crystal lies 16 meV per atom above another structure of this formula, one from the Materials Project in space group P2/c."], "on_the_method": {"known_error": "In our tests on 35 oxides of early transition metals to which it gave over 4 eV, HSE06's gap was always wider than the measured one, mostly an edge of absorption, by 1.0 eV on average."}}, "run_times": {"this_property": ["Our DFT code, HSE06 single point with band energies (12 atoms, 32 k-points, bands at 7 k-points, spin-polarised): 26 s on 16 vCPUs (AMD EPYC)."]}}